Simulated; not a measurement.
{"formula": "Ca3InP3", "space_group": "Pnma", "property": "point defect", "of": {"defect": "Cr on In's site"}, "method": {"name": "HSE06 supercell at one k-point, with the atoms held where r²SCAN left them after a search in PBEsol, and corrected for its size", "program": "VASP 6.6.1, with our DFT code for the band gap and the permittivities, and pydefect 0.10.1 for the correction", "known_error": "Twelve levels of V to Ni in five semiconductors, none an oxide or halide, lay 0.2 eV too near the valence band on average and up to 0.75."}, "notes": ["Charges from +3 to −3 were calculated, in a supercell of 84 atoms whose images lie 12.1 Å apart. There, at one mean-value k-point, away from Γ, VASP relaxed 38 defect structures with PBEsol, and then, with r²SCAN, the best at each charge that the defect held. A relaxation stops, often at its first step in the second functional, once it is predicted to gain under 4 meV more in the first or 8 meV in the second, and that gain is counted. One that runs out of steps may have up to 50 meV left. The size correction (after Kumagai and Oba) uses a static permittivity of 16 to 22 by axis.", "VASP then ran HSE06 on five of the defect's structures and on the perfect cell, with the atoms held. Those are the states that were stable in r²SCAN or might become so, with any other spin that lay lowest in PBEsol but that neither of the two could hold, and the hybrid hasn't tested any other charge. The valence-band top is the perfect cell's highest level, moved by r²SCAN's step from its k-point to the true top, and the gap of 1.7 eV is HSE06's by our DFT code.", "Where Cr has a partly filled d or f shell, its levels are less sure, since its structures and spins come from semilocal functionals, and a hybrid too can misplace such a shell.", "Only the nearest neighbours are listed, so longer bonds may be left out.", "The remaining notes are on the crystal's structure and ground state.", "The gap in r²SCAN is typically 20 to 30% too narrow, by our tests."], "structure": {"cell": {"a": 12.064, "b": 4.145, "c": 13.512}, "sites": [["Ca", "4c", 0.0665, 0.25, 0.1016], ["Ca", "4c", 0.2698, 0.25, 0.2896], ["Ca", "4c", 0.3471, 0.25, 0.0053], ["In", "4c", 0.0508, 0.25, 0.7], ["P", "4c", 0.0511, 0.25, 0.367], ["P", "4c", 0.1028, 0.25, 0.8865], ["P", "4c", 0.2526, 0.25, 0.6287]], "relaxed_in": "r²SCAN", "starting_structure": "a calculated one from the Materials Project"}, "values": {"host_band_gap_eV": 1.68, "stable_charges": [1, 0, -1, -2], "transition_levels": [{"charges": "+1/0", "above_valence_band_eV": 0.24, "below_conduction_band_eV": 1.44}, {"charges": "0/-1", "above_valence_band_eV": 0.61, "below_conduction_band_eV": 1.06}, {"charges": "-1/-2", "above_valence_band_eV": 1.35, "below_conduction_band_eV": 0.32}]}, "ground_state": {"method": "r²SCAN", "program": "our DFT code", "energy_above_hull_meV_per_atom": 0, "magnetic_order": "none"}, "notes_on_the_results": {"notes": ["As the Fermi level rises through the gap, the defect's charge goes from +1 to 0, then −1, then −2. (+1/0) lies 0.24 eV above the valence-band top and 1.44 eV below the conduction-band bottom. (0/−1) lies 0.61 eV above the valence-band top and 1.06 eV below the conduction-band bottom. (−1/−2) lies 1.35 eV above the valence-band top and 0.32 eV below the conduction-band bottom.", "Counting from the valence-band top, the study from r²SCAN's energies, in the same gap, has (+1/0) at 0.51 eV; (0/−1) at 0.82 eV; (−1/−2) at 1.38 eV.", "At a charge of +1, with two unpaired electrons and 83% of the atoms' spin on one Cr, it has 4 P at 2.29 to 2.35 Å, where In had 4 P at 2.57 to 2.62 Å. At a charge of 0, with three unpaired electrons and 88% of the atoms' spin on one Cr, it has 4 P at 2.36 to 2.43 Å, where In had 4 P at 2.57 to 2.62 Å. At a charge of −1, with four unpaired electrons and 93% of the atoms' spin on one Cr, it has 4 P at 2.48 Å, where In had 4 P at 2.57 to 2.62 Å. At a charge of −2, with five unpaired electrons and 92% of the atoms' spin on one Cr, it has 4 P at 2.51 to 2.59 Å, where In had 4 P at 2.57 to 2.62 Å."]}, "run_times": {"this_property": ["Our DFT code, r²SCAN single point (28 atoms, 20 k-points): 23 s on 4 vCPUs (Intel Xeon 6975P-C).", "Our DFT code, HSE06 single point with band energies (28 atoms, 12 k-points, bands at 1 k-point): 2.0 min on 32 vCPUs (Intel Xeon).", "Our DFT code, r²SCAN single point with band energies (28 atoms, 32 k-points, bands at 4 k-points): 13 s on 16 vCPUs (Intel Xeon).", "Our DFT code, r²SCAN DFPT Γ-point phonons, permittivity and Born charges with their ground state (28 atoms, 40 k-points, 176-point k-mesh for the density and further k-points of its own for the field's response): 7.5 min on 16 vCPUs (AMD EPYC).", "pydefect, finite-size charge corrections, 44 runs: 2 to 3 s each on 4 vCPUs, summing to 1.8 min.", "Its runs, timed or not, include those on the perfect crystal, and the semilocal search for the defect's structures."]}}